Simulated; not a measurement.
{"formula": "Ba2Au4In3Ga", "space_group": "P-4m2", "property": "optical response and colour of a metal", "method": {"name": "r²SCAN", "program": "dft", "known_error": "In our tests on 21 metals, its reflectance near 633 nm missed the measured one by 4 percentage points in the median, but by 19 to 28 in copper, TiN and AuAl₂, and in an earlier test by 38 in VN."}, "notes": ["The spectrum is that of independent particles, without local fields or spin–orbit coupling. The free electrons' damping isn't calculated, but taken as 0.1 eV. The transitions between bands are smeared by 0.1 eV, and their lifetimes, which would smooth peaks and dips, are left out.", "A reflectance is a flat surface's at normal incidence, and the colour is that of its mirror reflection in daylight. They and ε are means over polarisations. The film is free-standing and has that mean ε, and the sunlight is AM1.5G. The sphere is far smaller than the wavelength, and a value for a range is a mean over photon energy.", "r²SCAN puts the filled d bands of Au too high, so any transitions from them begin too low, in a true metal by some tenths of an eV.", "The lowest plasmon is taken as the first energy at which ε₁ rises through zero with an ε₂ under 2, or under 5 if that zero is sharp. The strongest peak of energy loss can lie far higher. Over 8 eV ε₁ often grazes zero, so the plasmon can be many eV wide, and another zero could have counted. Its energy hasn't been tested against measurement."], "structure": {"cell": {"a": 4.856, "c": 10.861}, "sites": [["Ba", "2g", 0, 0.5, 0.2502], ["Au", "1a", 0, 0, 0], ["Au", "1b", 0.5, 0.5, 0], ["Au", "2g", 0, 0.5, 0.6203], ["In", "1c", 0.5, 0.5, 0.5], ["In", "2g", 0, 0.5, 0.876], ["Ga", "1d", 0, 0, 0.5]], "relaxed_in": "r²SCAN", "starting_structure": "a calculated one from the Alexandria database"}, "values": {"unscreened_plasma_energy_of_free_electrons_eV": 4.41, "least_unscreened_plasma_energy_over_polarisations_eV": 3.35, "polarisation_of_plasmon_and_onset": "across c", "lowest_plasmon_eV": 9.93, "interband_onset_eV": null, "reflectance_percent": {"450 nm": 64, "550 nm": 67, "633 nm": 70, "650 nm": 70}, "permittivity_at_633_nm": {"ε1": -14, "ε2": 17}, "interband_ε2": {"0.5 eV": 78, "0.75 eV": 39, "1 eV": 33, "1.25 eV": 26, "1.5 eV": 27, "2 eV": 16, "3 eV": 5.1, "5 eV": 6.2}, "plasmonic_quality_−ε1/ε2_at_633_nm": 0.78, "colour_CIELAB": {"L*": 86, "a*": 1, "b*": 4, "C*": 4}, "sunlight_absorbed_by_an_opaque_piece_percent": 33, "daylight_through_a_10_nm_film_percent": 30, "width_of_hyperbolic_range_eV": 0.0, "absorption_of_a_small_sphere_in_water_um2_per_um3": {"400 to 700 nm": 26, "700 to 1350 nm": 4.7}, "mean_interband_ε2_from_800_to_2500_nm": 36}, "ground_state": {"method": "r²SCAN", "program": "dft", "energy_above_hull_meV_per_atom": 28, "magnetic_order": "none"}, "notes_on_the_results": {"notes": ["The free electrons' plasma energy is 4.41 eV (4.9 across c and 3.4 along c). The plasmon is given for light polarised across c, where the crystal conducts best. That polarisation's ε₁ first rises through zero at 4.42 eV, but with an ε₂ of 4.9 that is too damped to count as a plasmon. With such a loss a zero counts only if its width is under a fifth of its energy, and this one's width is more than that energy. The lowest zero that is sharp, or has little loss, is the plasmon at 9.93 eV.", "Up to 8 eV, the mean ε₂ of the transitions between bands has a local peak of 6.3 at 4.8 eV. For light polarised across c, the ε₂ of the transitions between bands is already over 1 at 0.3 eV, the lowest energy that is looked at, so no onset is given. A clear window, in which it stays under 1 just above the plasmon, is looked for only where the plasmon lies under 5 eV.", "At 633 nm, depending on the polarisation, it reflects 72% across c and 65% along c, a contrast of 7 points.", "Between 0.5 and 5 eV, a small sphere of it in water absorbs with its most prominent peak at 3.64 eV, where its cross-section for each volume is 69 μm² per μm³ and ε is −2.3 + 4.4i for the polarisation that absorbs most. The sphere's plasmon needs ε₁ near −3.5 and a small ε₂.", "From 3.25 eV to 4.41 eV, ε₁ is negative for one polarisation and positive for another, and that is the widest of several such stretches. But to count as hyperbolic it has to be larger in size than ε₂ in both, and no such range is 0.05 eV wide. Within that stretch it comes nearest at 3.92 eV, where ε is −1.3 + 4.8i across c and 1.6 + 6.2i along c."]}, "run_times": {"this_property": ["r²SCAN single point with independent-particle optics (10 atoms, 256 k-points, 128-point k-mesh for the optics, 159 bands, k·p interpolation between the k-points): 2.4 min on 4 vCPUs (AMD EPYC)."]}}